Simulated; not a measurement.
{"formula": "HfCo2Ir", "space_group": "P4/mmm", "property": "magnetic ground state among collinear orders", "method": {"name": "r²SCAN", "program": "dft", "known_error": "On metals of V to Ni other than oxides and halides in our tests, it told rightly whether a magnet has a net moment or is an antiferromagnet in 82 of 96, made strong magnets' net moments 14% too large on average, and gave moments to 13 of 22 that have no magnetic order. Its competing phases and elements may have used any of our builds. Put on one zero, their energies agreed within 0.13 meV per atom in nine of ten, but about one magnetic run in fifty ended in another state."}, "notes": ["The moments are spins alone, and a site's is that within a sphere whose radius is about 0.4 of its atom's shortest bond.", "The values with spin–orbit coupling rest on a further run, with no atom moved and the spins started along c. All the others leave it out.", "r²SCAN puts the magnetic metals Cr, Fe and Co too low in energy beside many of their compounds, so one that has been made can seem unstable, most of all where that element is among its competing phases.", "Plain r²SCAN's moments in the antiferromagnetic metals that we tested were about right where the measured ones are large, but 1 to 2 μB too high where those are about 2 μB or less. Plain r²SCAN also gives moments, small or large, to many metals that have no magnetic order."], "caution": "Some of these results are doubtful; see the notes after them.", "structure": {"cell": {"a": 3.743, "c": 4.006}, "sites": [["Hf", "1a", 0, 0, 0], ["Co", "2e", 0, 0.5, 0.5], ["Ir", "1c", 0.5, 0.5, 0]], "relaxed_in": "r²SCAN", "starting_structure": "a calculated one from the Alexandria database"}, "values": {"magnetic_order": "antiferromagnetic", "kind_of_order_is_decided_in_this_method": true, "net_moment_μB_per_formula_unit": 0.0, "site_moments_μB": {"Co": [1.51, -1.51]}, "with_spin_orbit": {"sizes_of_spin_moments_μB": {"Co": 1.5}}, "without_it_on_the_same_k_points": {"sizes_of_spin_moments_μB": {"Co": 1.5}}, "list_of_orders": [{"order": "the ground state's order (spins opposed in none of the Co–Co pairs at 2.67 Å and all at 3.93 Å)", "energy_meV_per_magnetic_atom": -5.9}, {"order": "parallel spins", "energy_meV_per_magnetic_atom": 0}, {"order": "spins opposed in none of the Co–Co pairs at 2.67 Å and half at 3.93 Å", "energy_meV_per_magnetic_atom": 13.2}, {"order": "spins opposed in all of the Co–Co pairs at 2.67 Å and all at 3.93 Å", "energy_meV_per_magnetic_atom": 66}]}, "ground_state": {"method": "r²SCAN", "program": "dft", "energy_above_hull_meV_per_atom": 138}, "notes_on_the_results": {"notes": ["By their coarse meshes of k-points, the list's energies can be several meV off.", "Spins are parallel out to 3.74 Å, and opposed in all of the Co–Co pairs at 4.01 Å and in all at 4.80 Å. The spins form alternating (001) layers, 4.0 Å apart.", "This is the lowest state found from 12 collinear starts. The list's distances and energies, per Co, are from rougher runs with fewer k-points, on the structure relaxed from parallel spins. With the two compared states relaxed and with the full k-points, this state lies 11.9 meV per Co below parallel spins. The list leaves out further states, from +81 up."]}}